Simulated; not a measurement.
{"formula": "Ba2ZnN2", "space_group": "I4/mmm", "property": "point defect", "of": {"defect": "K on Ba's site"}, "method": {"name": "r²SCAN supercell at one k-point, searched from several starting structures in PBEsol, relaxed in VASP, given its energies by single points in our DFT code, corrected for its size, and set against HSE06's band edges", "program": "VASP 6.6.1 for the supercells' structures, with our DFT code for their energies, our DFT code for the band edges and the permittivity, and pydefect 0.10.1 for the correction", "known_error": "Twenty-four acceptors' levels were 0.26 eV from measured ones on average, and mostly too deep; formation energies were 0.5 eV off for Schottky and Frenkel pairs, nearly all in halides, and a like calculation of neutral oxygen vacancies was 0.8 eV off. All those tests but the oxygen vacancies' had VASP's energies for the supercells, and not our DFT code's. The cells weren't relaxed again in our DFT code, which would usually change the energies only slightly."}, "notes": ["Charges from +3 to −1 were calculated, in a supercell of 60 atoms whose images lie 11.8 Å apart. There, at one mean-value k-point, away from Γ, VASP relaxed 18 defect structures with PBEsol, and then, with r²SCAN, the best at each charge that the defect held. A relaxation stops, often at its first step in the second functional, once it is predicted to gain under 4 meV more in the first or 8 meV in the second, and that gain is counted. One that runs out of steps may have up to 50 meV left. The size correction (after Kumagai and Oba) uses a static permittivity of 23 to 32 by axis.", "N₂ is taken as no richer than at 1000 K and 1 bar, and all else is at 0 K.", "Only the nearest neighbours are listed, so longer bonds may be left out."], "caution": "Some of these results are doubtful; see the notes after them.", "values": {"host_band_gap_eV": 1.28, "stable_charges": [-1], "further_charges_may_be_stable": true, "transition_levels": [], "formation_energy_with_fermi_level_at_valence_band_top_eV": {"-1": 2.29}, "formation_energy_with_fermi_level_in_mid_gap_eV": null, "growth_for_these_energies": {"favours_the_defect": "most", "chemical_potentials_from_elements_at_0_K_eV": {"K": 0.0, "Ba": -0.39}, "in_equilibrium_with": ["elemental K", "N₂ gas at 1000 K and 1 bar", "solid BaZn₅ from the Materials Project"]}}, "structure": {"cell": {"a": 4.175, "c": 12.904}, "sites": [["Ba", "4e", 0, 0, 0.3444], ["Zn", "2a", 0, 0, 0], ["N", "4e", 0, 0, 0.1409]], "relaxed_in": "r²SCAN", "starting_structure": "a measured one from the Crystallography Open Database"}, "ground_state": {"method": "r²SCAN", "program": "our DFT code", "energy_above_hull_meV_per_atom": 0, "magnetic_order": "none"}, "notes_on_the_results": {"notes": ["Aligned by the mean electrostatic potential, HSE06's valence-band top lies 0.47 eV below r²SCAN's, and its conduction-band bottom 0.14 eV above r²SCAN's, whose gap is 0.66 eV with the supercell's settings. Unless it is said below, a deep level stays put while those edges move, so its depth changes by that edge's shift.", "The formation energies and levels are from single points in our DFT code with r²SCAN, at the same k-point, on the structures that VASP relaxed: the perfect cell's and the defect's at charges of +3, +2, +1, 0 and −1. The elements' energies are our DFT code's too, as the chemical potentials are. The structures, the spins and the orbitals that decide which states count are VASP's. So are r²SCAN's own gap and band edges above.", "At a charge of −1, it has 5 N at 2.86 to 3.09 Å, where Ba had 5 N at 2.63 to 2.96 Å. At a charge of +2, with one unpaired electron and 46% of the atoms' spin on two N, it has 4 N at 2.50 to 3.14 Å, where Ba had 5 N at 2.63 to 2.96 Å (of which 1 N is now 3.59 Å away), and lies 0.6 Å off the site, and one N atom has moved 3.3 Å off its site, and two N have formed a bond of 1.23 Å.", "The energy at a charge of +2 turns on whether one of its orbitals shifts with a band edge from r²SCAN to HSE06, so neither that nor its levels are settled. Whether a charge more positive than −1 is stable isn't known, since that turns on an energy that this method can't give.", "These numbers aren't settled, and are only for information. With the Fermi level at the valence-band top, the formation energy came out at 2.99 eV at a charge of +3, 1.98 eV at +2 and 2.19 eV at +1. Counted from the valence-band top, the runs put the level (+2/−1) at 0.10 eV.", "With two or more holes, this defect may have a lower structure than the search found, since the atoms around it can then bond or move in more ways than were tried. So the values that this is likeliest to change aren't given, and the others are for the structures that were found.", "The remaining notes are on the crystal's structure and ground state.", "At its size, the gap in r²SCAN is typically 20 to 40% too narrow, by our tests, and can be under half the real one."]}, "run_times": {"this_property": ["Our DFT code, r²SCAN single point (5 atoms, 100 k-points): 3 s on 4 vCPUs (Intel Xeon 6975P-C).", "Our DFT code, HSE06 single point with band energies (5 atoms, 147 k-points, bands at 1 k-point): 31 s on 16 vCPUs (AMD EPYC).", "Our DFT code, r²SCAN single point with band energies (5 atoms, 147 k-points, bands at 4 k-points): 6 s on 4 vCPUs (AMD EPYC).", "Our DFT code, r²SCAN DFPT Γ-point phonons, permittivity and Born charges with their ground state (5 atoms, 400 k-points, further k-points of its own for the field's response): 21 s on 16 vCPUs (AMD EPYC).", "pydefect, finite-size charge corrections, 21 runs: 2 to 3 s each on 4 vCPUs (AMD EPYC), summing to 52 s.", "Our DFT code, r²SCAN single point, 6 runs (60 atoms, 1 k-point): from 25 s (charged cell) to 61 s on 4 vCPUs (Intel Xeon), summing to 4.4 min.", "Its runs, timed or not, include those on the perfect crystal, and any on an element, but not those behind its hull of competing phases."]}}